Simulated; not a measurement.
{"formula": "Cs2HfF6", "space_group": "P-3m1", "property": "point defect", "of": {"defect": "Al on Hf's site"}, "method": {"name": "DD-RSH-CAM supercell at one k-point, with the atoms held where r²SCAN left them after a search in PBEsol, and corrected for its size", "program": "VASP 6.6.1, with our DFT code for the band gap and the permittivities, and pydefect 0.10.1 for the correction", "known_error": "Four deep acceptors' levels were 0.4 to 1.2 eV deeper than measured."}, "notes": ["Charges from +1 to −1 were calculated, in a supercell of 54 atoms whose images lie 10.0 Å apart. There, at one mean-value k-point, away from Γ, VASP relaxed ten defect structures with PBEsol, and then, with r²SCAN, the best at each charge that the defect held. A relaxation stops, often at its first step in the second functional, once it is predicted to gain under 4 meV more in the first or 8 meV in the second, and that gain is counted. One that runs out of steps may have up to 50 meV left. The size correction (after Kumagai and Oba) uses a static permittivity of 7.2 to 7.5 by axis.", "Each charge's spin was chosen at a k-point that splits degenerate levels, and in PBEsol unless another came close there, so a higher one may be the true one. Only the nearest neighbours are listed, so longer bonds may be left out.", "The remaining notes are on the crystal's structure and ground state.", "The gap of a halide in r²SCAN is typically 25 to 35% too narrow, by our tests."], "caution": "Some of these results are doubtful; see the notes after them.", "values": {"host_band_gap_eV": 13.51, "stable_charges": [1, 0, -1], "further_charges_may_be_stable": true, "transition_levels": [{"charges": "+1/0", "above_valence_band_eV": 2.16, "below_conduction_band_eV": 11.35}, {"charges": "0/-1", "above_valence_band_eV": 5.08, "below_conduction_band_eV": 8.43}]}, "structure": {"cell": {"a": 6.382, "c": 4.982}, "sites": [["Cs", "2d", "1/3", "2/3", 0.3033], ["Hf", "1a", 0, 0, 0], ["F", "6i", 0.1514, 0.8486, 0.7778]], "relaxed_in": "r²SCAN", "starting_structure": "a measured one from the Crystallography Open Database"}, "ground_state": {"method": "r²SCAN", "program": "our DFT code", "energy_above_hull_meV_per_atom": 0, "magnetic_order": "none"}, "notes_on_the_results": {"notes": ["VASP then ran DD-RSH-CAM on four of the defect's structures and on the perfect cell, with the atoms held. Those are the states that were stable in r²SCAN or might become so, and the hybrid hasn't tested any other charge. The valence-band top is the perfect cell's highest level, moved by r²SCAN's step from its k-point to the true top, and the gap of 13.5 eV is DD-RSH-CAM's by our DFT code. These values leave out spin–orbit coupling, which narrows the ground state's gap by 0.06 eV. DD-RSH-CAM's share of exact exchange falls from 100% at short range to 45% at long range, which is the inverse of the crystal's electronic permittivity, and is half way between at 0.3 Å. Where a band edge is made of d levels whose shell isn't full, DD-RSH-CAM's gap can be far too wide: by 1 to 3 eV in the monoxides from MnO to NiO (Liu et al., 2020, J. Phys.: Condens. Matter 32, 015502). In our tests it is 0.7 eV too wide in TiO₂, whose shell is empty, and in LiCoO₂, whose cobalt has no moment, it is 6.5 eV where HSE06 gives 4.2.", "As the Fermi level rises through the gap, the defect's charge goes from +1 to 0, then −1. (+1/0) lies 2.16 eV above the valence-band top and 11.35 eV below the conduction-band bottom. (0/−1) lies 5.08 eV above the valence-band top and 8.43 eV below the conduction-band bottom.", "Counting from the valence-band top, the study from r²SCAN's energies, in HSE06's gap of 9.6 eV, has (0/−1) at 3.89 eV. That puts (0/−1) 5.68 eV below HSE06's conduction-band bottom. That study's energy at a charge of 0 isn't plain r²SCAN's, whose self-interaction tends to spread a carrier. The trapped hole's energy is taken from its orbital, as calculated in the same structure without that carrier.", "At a charge of −1, it has 6 F at 1.84 Å, where Hf had 6 F at 2.01 Å. At a charge of 0, with one unpaired electron and 98% of the atoms' spin on two F, it has 6 F at 1.76 to 1.92 Å, where Hf had 6 F at 2.01 Å, and lies 0.3 Å off the site. At a charge of +1, with two unpaired electrons and 90% of the atoms' spin on two F, it has 6 F at 1.80 Å, where Hf had 6 F at 2.01 Å.", "At a charge of +1, DD-RSH-CAM leaves a force of 2.4 eV/Å, net of any in the perfect cell, on an atom, so that state might gain up to some tenths of an eV by relaxing. With self-interaction taken out, the study in r²SCAN traps a hole 3.89 eV from the valence-band top, at a charge of 0. Methods can differ by half an eV or more on such a carrier, even on one structure.", "No starting structure put a second hole into the first one's distortion, so a state with two may lie lower than any here, which would deepen its level or add one.", "In the study in r²SCAN, the last hole at a charge of +1 is bound hardly more deeply, if at all, than one that traps itself in the perfect crystal, which gains 1.89 eV with its self-interaction avoided. So it may belong or pass to the host, and that charge may not be stable.", "The remaining notes are on the crystal's structure and ground state.", "Learned potentials relaxed some other structures of this formula and put them higher, and DFT didn't calculate them, so one may still be lower."]}, "run_times": {"this_property": ["Our DFT code, r²SCAN DFPT permittivity and Born charges with their ground state (9 atoms, 60 k-points, further k-points of its own for the field's response): 18 s on 4 vCPUs (AMD EPYC).", "Our DFT code, RPA@r²SCAN dielectric matrix at one q-point with its ground state (9 atoms, 9 k-points, 733 empty bands, 150 eV screening cutoff): 8 s on 16 vCPUs (AMD EPYC).", "Our DFT code, DD-RSH-CAM single point (9 atoms, 36 k-points): 13 s on 16 vCPUs (AMD EPYC).", "Our DFT code, DD-RSH-CAM's screened stand-in single point with band energies (9 atoms, 36 k-points, bands at 2 k-points): 55 s on 16 vCPUs (Intel Xeon).", "Our DFT code, r²SCAN single point (9 atoms, 60 k-points): 3 s on 4 vCPUs (Intel Xeon Platinum 8488C).", "Our DFT code, HSE06 single point with band energies (9 atoms, 36 k-points, bands at 2 k-points): 36 s on 16 vCPUs (Intel Xeon).", "Our DFT code, r²SCAN single point with band energies (9 atoms, 150 k-points, bands at 4 k-points): 8 s on 4 vCPUs (Intel Xeon 6975P-C).", "Our DFT code, r²SCAN DFPT Γ-point phonons, permittivity and Born charges with their ground state (9 atoms, 60 k-points, further k-points of its own for the field's response): 32 s on 4 vCPUs (AMD EPYC).", "pydefect, finite-size charge corrections, 16 runs: 2 to 3 s each on 4 vCPUs, summing to 41 s.", "Its runs, timed or not, include those on the perfect crystal, and the semilocal search for the defect's structures."]}}